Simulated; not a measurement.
{"formula": "Cs2Y2PaSe6", "space_group": "C2/m", "property": "magnetic ground state among collinear orders", "method": {"name": "r²SCAN+rVV10", "program": "dft", "known_error": "On compounds of Ce, Yb and the actinides in our tests, it told rightly whether a magnet has a net moment or is an antiferromagnet in 29 of 41, and gave moments to 30 of 43 that have no magnetic order. Its competing phases and elements may have used any of our builds. Put on one zero, their energies agreed within 0.13 meV per atom in nine of ten, but about one magnetic run in fifty ended in another state."}, "notes": ["The moments are spins alone, and a site's is that within a sphere whose radius is about 0.4 of its atom's shortest bond.", "The values with spin–orbit coupling rest on a further run, with no atom moved and the spins started along c. All the others leave it out.", "Few compounds of Pa have been made, so a missing competing phase is likelier than usual.", "A partly filled 5f shell has several states in r²SCAN, and a calculation can end in one that is up to 0.1 eV per atom above the lowest, with another gap and another ranking of the magnetic orders.", "The moments on protactinium are the spins alone, without the orbital moment, which opposes the spin and is usually as large or larger. The real moments on protactinium, and their order, may be quite different, or they may vanish.", "r²SCAN puts the filled 5f levels of protactinium too high and the empty ones too low, so the real gap may be much wider than r²SCAN's.", "With spin–orbit coupling a gap in r²SCAN+rVV10 is usually too narrow, so it needn't be nearer the real one than the gap without."], "caution": "Some of these results are doubtful; see the notes after them.", "structure": {"cell": {"a": 7.223, "b": 12.523, "c": 8.823, "beta": 106}, "sites": [["Cs", "4g", 0, 0.1676, 0], ["Y", "4h", 0, 0.3334, 0.5], ["Pa", "2c", 0, 0, 0.5], ["Se", "4i", 0.2709, 0, 0.3152], ["Se", "8j", 0.2285, 0.166, 0.6848]], "relaxed_in": "r²SCAN+rVV10", "starting_structure": "a calculated one from the Alexandria database"}, "values": {"magnetic_order": "ferromagnetic", "kind_of_order_is_decided_in_this_method": false, "net_moment_μB_per_formula_unit": 1.0, "magnetisation_T": 0.03, "site_moments_μB": {"Pa": 0.97}, "with_spin_orbit": {"sizes_of_spin_moments_μB": {"Pa": 0.88}, "net_spin_moment_μB_per_formula_unit": 0.93}, "without_it_on_the_same_k_points": {"sizes_of_spin_moments_μB": {"Pa": 0.97}, "net_spin_moment_μB_per_formula_unit": 1.0}, "list_of_orders": [{"order": "parallel spins", "energy_meV_per_magnetic_atom": 0}, {"order": "spins opposed in none of the Pa–Pa pairs at 7.23 Å and all at 8.82 Å", "energy_meV_per_magnetic_atom": 0.0}, {"order": "spins opposed in 2/3 of the Pa–Pa pairs at 7.23 Å and none at 8.82 Å", "energy_meV_per_magnetic_atom": 1.7}, {"order": "spins opposed in 2/3 of the Pa–Pa pairs at 7.23 Å and all at 8.82 Å", "energy_meV_per_magnetic_atom": 1.7}]}, "ground_state": {"method": "r²SCAN+rVV10", "program": "dft", "energy_above_hull_meV_per_atom": 0}, "notes_on_the_results": {"notes": ["By their coarse meshes of k-points, the list's energies can be several meV off.", "The magnetic order is undecided, since the lowest states are too close to rank with confidence. One of them has opposed spins and no net moment, and the values are for another. The spins lie 7.2 Å or more apart and hardly couple, so they would be paramagnetic at all but the lowest temperatures.", "This is the lowest state found from seven collinear starts. The list's distances and energies, per Pa, are from rougher runs with fewer k-points, on the structure relaxed from parallel spins. With the full k-points, and relaxed only where that promised a gain, the best other state lies within 0.1 meV per Pa of it. In the rougher runs, an opposed order at +1.7 meV per Pa has a gap in r²SCAN+rVV10 that is 0.05 eV wider than parallel spins'. The list leaves out the state without moments, which lies at +475."]}}